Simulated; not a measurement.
{"formula": "Zn4SeS3", "space_group": "P-43m", "property": "a dopant's or impurity's charge states, levels and formation energy", "of": {"defect": "Mn on Zn's site"}, "series": ["Guests on Zn's site in Zn4SeS3 (P-43m)", "Mn on Zn's site in different crystals"], "results": {"r²SCAN": {"method": {"name": "r²SCAN supercell at one k-point, searched from several starting structures in PBEsol, corrected for its size, and set against HSE06's band edges", "program": "VASP 6.6.1 for the supercells and the alignment of the band edges, and our DFT code for the host's permittivities, gap in HSE06 and competing phases, with our own scripts for the search, the relaxations and the size correction", "known_error": "As it's run here, against 45 measured levels of 3d metals on a site (19 in Si or Ge), this method was 0.21 eV off on average, or 17% of the gap (101% at worst), and mostly too high, where guessing mid-gap is 24% off. Any that it didn't find in the gap (8) count as at its edge. That missed our pass mark, since it often mistook the change from one guest to another. As it's run here, 30 levels of 3d metals were 0.19 eV from measured ones on average, or 22% of their mean depth, and mostly too high. Any that it didn't find in the gap (1) count as at its edge. The tests of the method as it's run here weren't blind: the calculation, and our rules for which values count, were refined after results on those cases had been seen, though nothing was fitted to them. With earlier builds and no larger supercell, a blind test passed our mark on 28 levels of Ti to Cu, nearly all in tetrahedral semiconductors, whose depths were 0.18 eV from measured ones on average (21% of the mean depth), though both in gaps of over 3.5 eV were 0.8 eV too high. Formation energies were checked only for 8 interstitial 3d metals in Si, and were 0.43 eV (16%) from measured ones on average, and mostly too low.", "formation_energies": "They are VASP's, all raised by 0.01 eV, which is our DFT code's difference from it on single points at a charge of 0, each with its own elements. That is because VASP's PAW files here are lighter."}, "values": {"host_band_gap_in_HSE06_eV": 3.03, "stable_charges": [1, 0], "transition_levels": [{"charges": "+1/0", "above_valence_band_eV": 0.12, "below_conduction_band_eV": 2.91}], "formation_energy_with_fermi_level_at_valence_band_top_eV": {"+1": 0.03, "0": 0.15, "-1": 3.72}, "formation_energy_with_fermi_level_in_mid_gap_eV": 0.15, "growth_for_these_energies": {"favours_the_defect": "most", "chemical_potentials_from_elements_at_0_K_eV": {"Mn": -2.07, "Zn": -1.65}, "in_equilibrium_with": ["the phases into which the crystal would decompose, in its place", "solid ZnS from the Materials Project", "solid MnS from the Materials Project"]}, "unpaired_electrons": {"+1": 4, "0": 5}, "further_charges_may_be_stable": true}, "bader_charges": {"method": "Bader's partition of r²SCAN's density in our DFT code, on VASP's structures and spins, in units of e. They are usually much smaller than formal charges.", "by_the_cell's_charge": {"+1": {"guest": 1.26, "atom_that_it_replaces": 0.93, "nearest_neighbours": [{"element": "Se", "count": 1, "mean_charge": -0.74, "in_the_perfect_crystal": -0.84}, {"element": "S", "count": 3, "mean_charge": -0.98, "in_the_perfect_crystal": -0.97}]}, "0": {"guest": 1.2, "atom_that_it_replaces": 0.93, "nearest_neighbours": [{"element": "Se", "count": 1, "mean_charge": -0.91, "in_the_perfect_crystal": -0.84}, {"element": "S", "count": 3, "mean_charge": -1.03, "in_the_perfect_crystal": -0.97}]}}}, "second_code": {"method": "Our DFT code repeated the stable states in r²SCAN as single points on VASP's structures and spins, with its own PAW files and its own energies of the elements. It then searched each for a lower electronic state, with the spin free and the atoms held. The structures, the band edges, any change in a larger supercell and any hydrogen-like estimate are taken from the first calculation, so those aren't checked.", "levels_above_valence_band": {"(+1/0)": {"VASP_eV": 0.12, "dft_eV": 0.14, "difference_as_percent_of_the_gap": 0.5}}, "formation_energy_from_the_elements_in_mid_gap": {"VASP_eV": -0.27, "dft_eV": -0.26, "difference_as_percent": 4.4}, "search_by_charge": {"+1": "It found no state more than 0.05 eV lower.", "0": "It found no state more than 0.05 eV lower."}}}, "HSE06": {"method": {"name": "HSE06 supercell at one k-point, with the atoms relaxed from where r²SCAN left them after a search in PBEsol, and corrected for its size", "program": "Our DFT code, after the semilocal runs in VASP 6.6.1, with our own scripts for the search, the relaxations and the size correction", "known_error": "As it's run here, against 45 measured levels of 3d metals on a site (19 in Si or Ge), this method was 0.18 eV off on average, or 16% of the gap (101% at worst), where guessing mid-gap is 24% off. Any that it didn't find in the gap (7) count as at its edge. That missed our pass mark, since it often mistook the change from one guest to another. As it's run here, 30 levels of 3d metals were 0.18 eV from measured ones on average, or 21% of their mean depth. Any that it didn't find in the gap (5) count as at its edge. The tests of the method as it's run here weren't blind: the calculation, and our rules for which values count, were refined after results on those cases had been seen, though nothing was fitted to them."}, "values": {"host_band_gap_eV": 3.03, "stable_charges": [0], "transition_levels": []}}, "DD-RSH-CAM": {"method": {"name": "DD-RSH-CAM supercell at one k-point, with the atoms relaxed from where r²SCAN left them after a search in PBEsol, and corrected for its size", "program": "Our DFT code, after the semilocal runs in VASP 6.6.1, with our own scripts for the search, the relaxations and the size correction", "known_error": "As it's run here, against 42 measured levels of 3d metals on a site (19 in Si or Ge), this method was 0.23 eV off on average, or 19% of the gap (89% at worst), where guessing mid-gap is 24% off. Any that it didn't find in the gap (7) count as at its edge. That missed our pass mark, since it often mistook the change from one guest to another. It gave no value for 3 more. As it's run here, 27 levels of 3d metals were 0.44 eV from measured ones on average, or 51% of their mean depth. We count that as a miss. Any that it didn't find in the gap (7) count as at its edge. It gave no value for 3 more, which may be the harder ones. The tests of the method as it's run here weren't blind: the calculation, and our rules for which values count, were refined after results on those cases had been seen, though nothing was fitted to them."}, "values": {"host_band_gap_eV": 3.71, "stable_charges": [0], "transition_levels": []}}}, "agreement": "The functionals r²SCAN, HSE06 and DD-RSH-CAM disagree on whether this defect can turn positive (a donor level): in r²SCAN it is stable at a charge of +1 and 0; in HSE06 and DD-RSH-CAM at 0. A level counts here however deep it is, and needn't dope the crystal. Further charges may be stable in r²SCAN. No level has a value in two of them. These results aren't independent: the hybrids start from r²SCAN's structures and spins, or from each other's, and try no other charge, and r²SCAN takes HSE06's band edges.", "formation_energy_from_the_elements_in_mid_gap": {"about": "The guest comes from its element at 0 K, and any atom that it replaces returns to its own, so no compound limits their chemical potentials. The Fermi level is in the middle of HSE06's gap, and each method has its own lowest charge there. The elements have r²SCAN's structures and magnetic orders in each method, but for weak moments and moves worth under 0.05 eV, and any change that r²SCAN found in a larger supercell is added in each. Unless it's noted otherwise, the r²SCAN and rev-vdW-DF2 values are VASP's, shifted by our DFT code's difference from it on single points in r²SCAN. The HSE06 value comes from the same code and supercells as its levels, with no dispersion forces. The rev-vdW-DF2 value comes from single points in VASP on r²SCAN's structures and spins, at each charge within 0.5 eV of the lowest in r²SCAN. HSE06's and rev-vdW-DF2's formation energies haven't been checked against measurements. HSE06's value rests on elemental Mn, and a hybrid is poorly suited to a magnetic metal.", "r²SCAN": {"program": "VASP, shifted towards our DFT code", "charge": 0, "energy_eV": -0.26}, "HSE06": {"program": "our DFT code", "charge": 0, "energy_eV": -0.82, "by_charge_with_fermi_level_at_valence_band_top_eV": {"0": -0.82}}, "rev-vdW-DF2": {"program": "VASP, shifted towards our DFT code", "charge": 0, "energy_eV": 0.52}, "agreement": {"on_the_sign": "they disagree", "spread_eV": 1.34, "spread_as_percent_of_the_mean_size": 251}}, "explaining_quantities": {"about": "These are for the first supercell, and the charges that came out stable, except those whose energy is only an estimate. Each functional relaxes from the last one's structure, and stops once it's predicted to gain under 8 meV more (16 in r²SCAN, after its first step), so distances may be a few hundredths of an Å off its own minimum, or still the last one's. One k-point can split bonds that should be equal, by as much as 6% for a soft centre in a narrow gap, and so a splitting of that size doesn't show a real distortion. A guest's move off its site may be false too. Orbitals are Kohn–Sham ones at the supercell's one k-point, which misses the band edges, and count from that functional's own valence-band top with no correction for the cell's charge, so they aren't transition levels. The nearest atoms needn't all be bonded.", "host_band_edges_on_r²SCAN's_structure_with_the_mean_potentials_aligned": {"r²SCAN": {"valence_band_top_eV": 0.0, "conduction_band_bottom_eV": 2.4}, "HSE06": {"valence_band_top_eV": -0.42, "conduction_band_bottom_eV": 2.62}}, "host_static_permittivity_in_r²SCAN_principal_values": [8.8, 8.8, 8.8], "r²SCAN": {"moments_and_shares": "within VASP's atomic spheres", "nearest_atoms_of_the_replaced_atom_Å": {"S": [2.34, 2.34, 2.34], "Se": [2.42]}, "by_charge": {"+1": {"nearest_atoms_Å": {"S": [2.35, 2.35, 2.38], "Se": [2.45]}, "guest_off_its_site_Å": 0.07, "largest_move_of_a_host_atom_Å": 0.08, "the_cell's_moment_μB": 4, "moment_on_the_guest_μB": 4.01, "highest_filled_orbital": {"eV": -0.35, "percent_on_the_guest": 22}, "lowest_empty_orbital": {"eV": -0.17, "percent_on_the_guest": 32}}, "0": {"nearest_atoms_Å": {"S": [2.41, 2.41, 2.41], "Se": [2.52]}, "guest_off_its_site_Å": 0.05, "largest_move_of_a_host_atom_Å": 0.08, "the_cell's_moment_μB": 5, "moment_on_the_guest_μB": 4.36, "highest_filled_orbital": {"eV": -0.09, "percent_on_the_guest": 34}, "lowest_empty_orbital": {"eV": 3.1, "percent_on_the_guest": 88}}}}, "HSE06": {"moments_and_shares": "Hirshfeld's and Voronoi's, in our DFT code", "nearest_atoms_of_the_replaced_atom_Å": {"S": [2.34, 2.34, 2.34], "Se": [2.42]}, "by_charge": {"0": {"nearest_atoms_Å": {"S": [2.4, 2.4, 2.4], "Se": [2.49]}, "guest_off_its_site_Å": 0.04, "largest_move_of_a_host_atom_Å": 0.08, "the_cell's_moment_μB": 5, "moment_on_the_guest_μB": 4.53, "highest_filled_orbital": {"eV": -0.24, "percent_on_the_guest": 17}, "lowest_empty_orbital": {"eV": 4.22, "percent_on_the_guest": 31}}}}, "DD-RSH-CAM": {"moments_and_shares": "Hirshfeld's and Voronoi's, in our DFT code", "nearest_atoms_of_the_replaced_atom_Å": {"S": [2.34, 2.34, 2.34], "Se": [2.42]}, "by_charge": {"0": {"nearest_atoms_Å": {"S": [2.42, 2.42, 2.42], "Se": [2.51]}, "guest_off_its_site_Å": 0.03, "largest_move_of_a_host_atom_Å": 0.09, "the_cell's_moment_μB": 5, "moment_on_the_guest_μB": 4.67, "highest_filled_orbital": {"eV": -0.33, "percent_on_the_guest": 9}, "lowest_empty_orbital": {"eV": 5.03, "percent_on_the_guest": 9}}}}}, "structure": {"host": {"relaxed_in": "r²SCAN", "relaxed_by": "our DFT code", "cell": {"a": 5.459}, "sites": [["Zn", "4e", 0.2564, 0.2564, 0.2564], ["Se", "1a", 0, 0, 0], ["S", "3c", 0, 0.5, 0.5]], "starting_structure": "an ordered model of a disordered alloy, made by putting other elements into a structure from the Materials Project or the Crystallography Open Database and relaxing it with the learned potential PET-OMat"}, "defect_in_r²SCAN": {"supercell_vectors_Å": [[-5.459, -5.459, 5.459], [-5.459, 5.459, 5.459], [-5.459, 0.0, -10.918]], "the_16_nearest_atoms_from_the_guest_by_charge_Å": {"+1": [["S", -1.49, 1.25, 1.32], ["S", 1.32, 1.25, -1.49], ["S", 1.33, -1.47, 1.32], ["Se", -1.42, -1.41, -1.42], ["Zn", 2.65, 2.59, 0.0], ["Zn", 0.0, 2.59, 2.65], ["Zn", 2.68, -0.05, 2.67], ["Zn", -0.07, 2.61, -2.85], ["Zn", -2.87, 2.6, -0.06], ["Zn", -0.02, -2.87, 2.66], ["Zn", 2.67, -2.87, -0.02], ["Zn", -2.88, -0.09, 2.69], ["Zn", 2.69, -0.08, -2.88], ["Zn", 0.02, -2.85, -2.83], ["Zn", -2.84, -2.85, 0.03], ["Zn", -2.87, -0.01, -2.85]], "0": [["S", 1.34, 1.35, -1.47], ["S", -1.48, 1.35, 1.35], ["S", 1.35, -1.48, 1.35], ["Se", -1.46, -1.45, -1.45], ["Zn", 2.65, -0.02, 2.65], ["Zn", -0.04, 2.65, 2.65], ["Zn", 2.65, 2.65, -0.03], ["Zn", 2.64, -0.02, -2.84], ["Zn", -2.84, -0.03, 2.64], ["Zn", 2.65, -2.85, -0.03], ["Zn", -0.03, -2.85, 2.65], ["Zn", -0.03, 2.66, -2.84], ["Zn", -2.85, 2.65, -0.02], ["Zn", -0.03, -2.84, -2.83], ["Zn", -2.83, -2.84, -0.03], ["Zn", -2.84, -0.02, -2.83]]}}}, "notes": {"on all the methods": ["Charges from +3 to −3 were calculated, in a supercell of 48 atoms whose images lie 9.5 Å apart. There, at one mean-value k-point, away from Γ, VASP relaxed 58 defect structures with PBEsol, and then, with r²SCAN, the best at each charge that the defect held. A relaxation stops, often at its first step in the second functional, once it is predicted to gain under 4 meV more in the first or 8 meV in the second (16 after its first step), and that gain is counted. One that runs out of steps may have up to 50 meV left. The size correction (after Kumagai and Oba) uses a static permittivity of 8.8. Of the structures in PBEsol, 8 began from random distortions, at charges of +1 and 0. Where PBEsol left other forms near the best there, the lowest few were relaxed in r²SCAN too. Last, seven in PBEsol began from the best structure of a nearby charge. That stage found no clearly lower state that is counted. Afterwards the best structure was relaxed again in r²SCAN with another net moment: 5 μB at −2. Such starting structures were picked by the spins that a hybrid or a second code had found in a first pass, by close d orbitals, or by the next charge's new spin. That gave a lower state, in the first supercell by 0.65 eV at −2 (from 3 to 5 μB).", "With r²SCAN, VASP also ran the states that are stable or nearly so in a larger supercell, of 96 atoms whose images lie 13.4 Å apart, but at a charge of +1, a carrier that was held in the first cell didn't stay localised there by our test, which can be too strict. So they all keep the first cell's energies, of which that state's is less sure than usual.", "Only the nearest neighbours are listed, so longer bonds may be left out.", "Every value leaves out spin–orbit coupling, which in r²SCAN narrows the host's gap by 0.05 eV (2%).", "The host was relaxed with its symmetry kept. On a coarser k-mesh that both codes took, VASP's gap with the supercell's PAW files differs from our DFT code's in HSE06 by −0.020 eV (−0.7%), and in DD-RSH-CAM by −0.018 eV (−0.5%).", "DD-RSH-CAM's share of exact exchange comes from the electronic permittivity in r²SCAN, and wasn't made self-consistent. Fitted to the screening in the random-phase approximation on r²SCAN's bands, its inverse range is 1.28 Å⁻¹.", "The search can still miss a lower structure. In 91 settled defects of a random sample, twelve further random starting structures at each charge that they held lowered the least energy at some Fermi level by over 0.1 eV in 11, in r²SCAN's first supercell. The median of those falls was 0.4 eV (17% of the gap), and the largest 1.9 eV. Counting unstable charges too, 27 of 424 states fell by over 0.1 eV. This record's values include no such further random structures.", "To scale any error here, 0.1 eV is 3.3% of this crystal's gap in HSE06. The tests and other runs of ours that the methods' notes cite mostly used earlier builds of the programs."], "on r²SCAN": ["At a charge of −3, HSE06's search found another spin lower, by up to 1.13 eV. That may not have been run or counted in r²SCAN, so its energy there may be too high, and a level wrong or missing.", "Aligned by the mean electrostatic potential, HSE06's valence-band top lies 0.42 eV below r²SCAN's, and its conduction-band bottom 0.22 eV above r²SCAN's, whose gap is 2.40 eV with the supercell's settings. Unless it is said below, a deep level stays put while those edges move, so its depth changes by that edge's shift.", "At a charge of +1, with four unpaired electrons and 92% of the atoms' spin on one Mn, it has 3 S at 2.35 to 2.38 Å and 1 Se at 2.45 Å, where Zn had 3 S at 2.34 Å and 1 Se at 2.42 Å. At a charge of 0, with five unpaired electrons and 96% of the atoms' spin on one Mn, it has 3 S at 2.41 Å and 1 Se at 2.52 Å, where Zn had 3 S at 2.34 Å and 1 Se at 2.42 Å.", "These energies put the crystal 8 meV per atom above its competing phases of other formulas, which is within the functional's error, so it is taken as level with them, which narrows the chemical potentials' range or fixes them.", "Where Mn has a partly filled d or f shell, its levels are less sure, since r²SCAN misplaces such a shell.", "These numbers aren't settled, and are only for information. With the Fermi level at the valence-band top, the formation energy came out at 1.96 eV at a charge of +3 and 0.80 eV at +2.", "With the Fermi level at the valence-band top, the formation energy is 7.32 eV at a charge of −2 and 12.74 eV at −3. By these runs those charges are never stable, and in a larger cell the defect may not keep them.", "The level (+1/0) lies inside r²SCAN's own valence band, and would leave the gap if it moved with that edge to HSE06's. HSE06 often makes so wide a gap too narrow, by a few tenths of an eV or, in the widest, by over 2 eV, so levels may lie further from one edge or both than is given, and one just inside the true gap may be missed. The edges' error also passes into the formation energies of charged states, and of those with a shallow or localised carrier.", "The chemical potentials rest on energies at 0 K in r²SCAN, by our DFT code, of the elements, the host and any competing phases, each relaxed within its symmetry and searched for lower magnetic states in small cells. Those phases were picked from lists of known and predicted crystals by earlier calculations and learned potentials' estimates, so one may have been missed. Unmeasured cells that seem to be only the host with a little of the guest weren't counted.", "The formation energy depends only on the difference between the two chemical potentials, and other pairs may give the same."], "on HSE06": ["Our DFT code then relaxed the perfect cell and eight of the defect's structures in HSE06, on the same lattice. The perfect cell's atoms hardly moved. The valence-band top and the gap of 3.03 eV are HSE06's by our DFT code for the crystal's own cell, whose atoms were relaxed likewise, but on a k-mesh and with its symmetry kept. That hardly changed the gap.", "At each structure's end our DFT code searched for a lower electronic state, with the net spin free. The atoms were held in that search, so it can miss a state that is lower only once they have moved. At a charge of −3 the state that counts is that search's, with four unpaired electrons, and lies 1.13 eV below the state with two unpaired electrons from which the search began, which is part of its gain on relaxing.", "The defect is neutral at every Fermi level, with no level found in the gap. No positive state was found to be stable in the gap (though the crossing (+1/0) lies only 0.22 eV inside the valence band). No negative state was found to be stable in the gap.", "Counting from the valence-band top, the study from r²SCAN's energies, in the same gap, has (+1/0) at 0.12 eV.", "At a charge of 0, with five unpaired electrons and 91% of the atoms' spin on one Mn, it has 3 S at 2.40 Å and 1 Se at 2.49 Å, where Zn had 3 S at 2.34 Å and 1 Se at 2.42 Å.", "The defect's own relaxation in HSE06 gained 0.04 eV at +3, 0.02 eV at +2, 0.01 eV at +1, 0.00 eV at 0, 0.01 eV at −1, 0.05 eV at −2 and 1.19 eV at −3.", "Where Mn has a partly filled d or f shell, its levels are less sure, since its starting structures and spins come from semilocal functionals, and a hybrid too can misplace such a shell.", "HSE06 often makes so wide a gap too narrow, by a few tenths of an eV or, in the widest, by over 2 eV, so levels may lie further from one edge or both than is given, and one just inside the true gap may be missed."], "on DD-RSH-CAM": ["Our DFT code then relaxed the perfect cell and eight of the defect's structures in DD-RSH-CAM, on the same lattice. The perfect cell's atoms hardly moved. The valence-band top and the gap of 3.71 eV are DD-RSH-CAM's by our DFT code for the crystal's own cell, whose atoms were relaxed likewise, but on a k-mesh and with its symmetry kept. That widened the gap by 0.01 eV. DD-RSH-CAM's share of exact exchange falls from 100% at short range to 18% at long range, which is the inverse of the crystal's electronic permittivity, and is half way between at 0.4 Å.", "At each structure's end our DFT code searched for a lower electronic state, with the net spin free. The atoms were held in that search, so it can miss a state that is lower only once they have moved. At a charge of −3 the state that counts is that search's, with four unpaired electrons, and lies 2.04 eV below the state with two unpaired electrons from which the search began, which is part of its gain on relaxing.", "The defect is neutral at every Fermi level, with no level found in the gap. No positive state was found to be stable in the gap (though the crossing (+1/0) lies only 0.09 eV inside the valence band). No negative state was found to be stable in the gap.", "Counting from the valence-band top, the study from r²SCAN's energies, in HSE06's gap of 3.0 eV, has (+1/0) at 0.12 eV. That puts (+1/0) 2.91 eV below HSE06's conduction-band bottom.", "At a charge of 0, with five unpaired electrons and 93% of the atoms' spin on one Mn, it has 3 S at 2.42 Å and 1 Se at 2.51 Å, where Zn had 3 S at 2.34 Å and 1 Se at 2.42 Å.", "The defect's own relaxation in DD-RSH-CAM gained 0.25 eV at +3, 0.18 eV at +2, 0.05 eV at +1, 0.00 eV at 0, 0.07 eV at −1, 0.13 eV at −2 and 2.48 eV at −3.", "Where Mn has a partly filled d or f shell, its levels are less sure, since its starting structures and spins come from semilocal functionals, and a hybrid too can misplace such a shell."]}, "run_times": ["HSE06 single point, with a search for lower states, in our DFT code (48 atoms): 119 s on 8 vCPUs (AMD EPYC).", "HSE06 relaxation, with a search for lower states, in our DFT code, 10 runs (48 atoms): 167 to 2,009 s each on 8 vCPUs (AMD EPYC, Intel Xeon).", "HSE06 band edges of the host in our DFT code, 2 runs (8 atoms): 8 to 19 s each on 16 vCPUs (AMD EPYC, Intel Xeon).", "HSE06 relaxation of the host's own cell in our DFT code (8 atoms): 12 s on 8 vCPUs (AMD EPYC).", "DD-RSH-CAM single point, with a search for lower states, in our DFT code (48 atoms): 456 s on 8 vCPUs (Intel Xeon).", "DD-RSH-CAM relaxation, with a search for lower states, in our DFT code, 10 runs (48 atoms): 361 to 2,126 s each on 8 vCPUs (AMD EPYC, Intel Xeon).", "DD-RSH-CAM band edges of the host in our DFT code, 2 runs (8 atoms): 13 to 25 s each on 16 vCPUs (AMD EPYC, Intel Xeon).", "DD-RSH-CAM relaxation of the host's own cell in our DFT code (8 atoms): 11 s on 8 vCPUs (AMD EPYC).", "HSE06 single point of a reference in our DFT code, 2 runs (2 to 29 atoms): 20 to 716 s each on 8 vCPUs (AMD EPYC).", "r²SCAN single point, with a search for lower states, in our DFT code, 3 runs (48 atoms): 28 to 109 s each on 8 vCPUs (AMD EPYC).", "r²SCAN single point of a reference in our DFT code, 2 runs (2 to 29 atoms): 4 to 75 s each on 8 vCPUs (AMD EPYC)."]}